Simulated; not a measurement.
{"formula": "CeI3Br", "space_group": "Cmcm", "property": "Bader charges", "method": {"name": "r²SCAN+rVV10, with Bader's analysis of the density", "program": "our DFT code", "known_error": "In our tests on over 100 crystals, our DFT code's and VASP's mean charges of an element differed by 0.01 e in the median, and by about 0.3 e at most, in perchlorates, where our DFT code's match a calculation with all the electrons."}, "notes": ["Sites are numbered by element in the order of the structure's list, and are given only where an element's atoms differ by 0.05 e or more.", "A Bader charge is not an oxidation state: in a salt it's usually smaller, and in an alloy it also counts how the atoms share the space.", "Our own script averages the atoms' charges, and gives any maximum of the density on a bond between two like atoms of a non-metal or metalloid to those atoms.", "The values leave out spin–orbit coupling.", "The remaining notes are on the crystal's structure and ground state.", "r²SCAN leaves the 4f electron of trivalent Ce at the Fermi level, which can make an insulator a metal. A partly filled 4f shell has several states in r²SCAN, and a calculation can end in one that is up to 0.1 eV per atom above the lowest.", "With spin–orbit coupling a gap in r²SCAN+rVV10 is usually too narrow, so it needn't be nearer the real one than the gap without."], "caution": "The crystal's structure or ground state is in some doubt; see the notes after the results.", "values": {"mean_charges_e": {"Ce": 1.88, "I": -0.46, "Br": -0.51}, "charges_of_unlike_sites_e": {"I1": -0.42, "I2": -0.48}, "mean_basin_volumes_Å3": {"Ce": 20.2, "I": 49.8, "Br": 41.8}}, "structure": {"cell": {"a": 4.466, "b": 17.707, "c": 10.944}, "sites": [["Ce", "4c", 0, 0.1181, 0.25], ["I", "4c", 0, 0.953, 0.25], ["I", "8f", 0, 0.3828, 0.5546], ["Br", "4c", 0, 0.2686, 0.25]], "relaxed_in": "r²SCAN+rVV10", "starting_structure": "a calculated one from the Alexandria database"}, "ground_state": {"method": "r²SCAN+rVV10", "program": "our DFT code", "energy_above_hull_meV_per_atom": 141, "magnetic_order": "none"}, "notes_on_the_results": {"notes": ["The basins leave out 2% of the cell, where the density is under 0.001 electrons per bohr³.", "The remaining notes are on the crystal's structure and ground state.", "At its size, the gap in r²SCAN+rVV10 is typically 20 to 40% too narrow, by our tests, and can be under half the real one.", "Its Ce comes out tetravalent, with no moment, which is doubtful in a compound without N, O, F or Cl: in our tests Ce was trivalent in all 30 such compounds that had a gap and a measured structure, though most of their formulas ask for that. So the real crystal, if it exists, may have moments on Ce, and then a narrower gap or none, whatever the method's usual error."]}, "run_times": {"this_property": ["Our DFT code, r²SCAN+rVV10 single point with Bader charges (10 atoms, 120 k-points): 2.9 min on 4 vCPUs (Intel Xeon)."]}}